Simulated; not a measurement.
{"formula": "IrO2", "space_group": "P4_2/mnm", "property": "relaxed structure and ground state", "method": {"name": "B3LYP", "program": "dft", "in_general": "The crystal is relaxed with density functional theory in a plane-wave PAW code, using B3LYP, a hybrid functional that was fitted to molecules, with a fifth of exact exchange, with spin. DFT starts from a learned potential's guess (PET-MAD or PET-OMat) where that lies near the starting structure, and from the starting structure too where the guess goes far. A few collinear magnetic orders are tried wherever a moment survives, and the relaxation keeps the starting symmetry unless such an order lowers it. All this is at 0 K, for perfectly ordered crystals, without zero-point energy, spin–orbit coupling, a Hubbard U or long-range dispersion forces. Here r²SCAN relaxes each crystal first and searches its magnetic orders. B3LYP then relaxes it again on a coarser k-mesh, and its energy is corrected to the usual mesh by the change that r²SCAN shows between the two. In HSE06, where we tested it, that leaves an error of about 2 meV per atom in an insulator, and up to 20 in a metal. Where both functionals give a crystal no moments and a gap of over 0.15 eV, and r²SCAN shows that the coarser mesh displaces its structure, that is corrected in the same way."}, "notes": ["B3LYP began from r²SCAN's result, and ran on a coarser k-mesh. Its energy is corrected to the usual mesh by the change that r²SCAN shows between the two, which in a metal leaves it uncertain by 5 to 20 meV per atom."], "structure": {"cell": {"a": 4.528, "c": 3.17}, "sites": [["Ir", "2a", 0, 0, 0], ["O", "4f", 0.308, 0.308, 0]], "relaxed_in": "B3LYP", "starting_structure": "a measured one from the Crystallography Open Database", "before_relaxation": {"space_group": "P4_2/mnm", "cell": {"a": 4.505, "c": 3.159}, "sites": [["Ir", "2a", 0, 0, 0], ["O", "4f", 0.3077, 0.3077, 0]]}}, "values": {"volume_Å3_per_atom": 10.83, "density_g_per_cm3": 11.46, "formation_energy_eV_per_atom": -0.913, "band_gap_eV": 0.0, "magnetic_order": "ferromagnetic", "net_spin_moment_μB_per_formula_unit": 0.25, "largest_atomic_spin_moment_μB": 0.11}, "measured": ["Measured at an unlisted temperature: a = 4.505 Å and c = 3.159 Å (Bolzan et al., Acta Crystallographica B, 1997; COD 2101854). The relaxed volume is 1.4% larger. In the measured cell, the relaxed fractional coordinates put every atom within 0.01 Å of its measured place."], "notes_on_the_results": {"notes": ["Relaxed IrO₂: space group P4_2/mnm, 6 atoms in the primitive cell, 10.83 Å³ per atom, 11.46 g/cm³", "Neighbours: Ir has 6 O (2 at 1.97 and 4 at 2.01 Å) [IrO₆ octahedron, angles 76 to 104°]. O has 3 Ir (1 at 1.97 and 2 at 2.01 Å). The shortest Ir–Ir distance is 3.17 Å.", "Formation energy: −0.913 eV per atom, from fcc Ir (space group Fm-3m) and O₂ molecules.", "Magnetism: ferromagnetic, with a net moment of 0.25 μB per formula unit (μ₀M = 0.090 T). The moments within atomic spheres, whose radii are about 0.4 of each atom's shortest bond and so grow with it, are Ir 0.11, O 0.05 μB. r²SCAN gives smaller moments or none. These came from a start with parallel high spins in B3LYP, which ended 4 meV per atom below its run from r²SCAN's state, before any atom moved. Opposed spins of that size weren't tried, so they may lie lower.", "r²SCAN had relaxed the crystal to 10.61 Å³ per atom.", "Band gap (B3LYP): none, so it is a metal."]}, "run_times": {"this_calculation": ["r²SCAN single point, 18 runs: from 3 s (6 atoms, 300 k-points, light settings) to 25 s (12 atoms, 160 k-points, spin-polarised, light settings) on 4 vCPUs, summing to 2.4 min.", "r²SCAN single point (12 atoms, 192 k-points, spin-polarised, light settings): 5 s on 16 vCPUs (AMD EPYC).", "r²SCAN relaxation, 2 runs (6 atoms, 588 k-points, spin-polarised): 7 s (5 steps) and 7 s (6 steps) on 16 vCPUs (AMD EPYC).", "r²SCAN single point (6 atoms, 300 k-points, spin-polarised, light settings): 13 s on 4 vCPUs (AMD EPYC).", "r²SCAN+U single point, 23 runs: from 4 s (6 atoms, 175 k-points, spin-polarised) to 15 s (6 atoms, 1,408 k-points, spin-polarised) on 4 vCPUs, summing to 2.4 min.", "r²SCAN+U single point, 2 runs (12 atoms, spin-polarised): 5 s (192 k-points, light settings) and 11 s (704 k-points) on 16 vCPUs (AMD EPYC).", "r²SCAN+U search for the lowest filling of the orbitals, 2 runs (spin-polarised, light settings): 7 s (12 atoms, 30 k-points) and 8 s (6 atoms, 54 k-points) on 4 vCPUs (AMD EPYC).", "B3LYP single point, 4 runs (6 atoms, 250 k-points): from 21 s to 3.1 min (spin-polarised) on 16 vCPUs (AMD EPYC), summing to 5.5 min.", "PBEsol+U single point (6 atoms, 54 k-points, spin-polarised): 3 s on 4 vCPUs (AMD EPYC).", "B3LYP relaxation, 2 runs (6 atoms, 250 k-points, 5 steps): 39 s and 1.9 min (spin-polarised) on 16 vCPUs.", "Together these used 2.7 vCPU-hours."]}}